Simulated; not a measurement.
{"formula": "Pr3OsI3", "space_group": "P2_1/m", "property": "effective masses", "method": {"name": "r²SCAN+rVV10 without spin–orbit coupling or phonons, as the bare bands' conductivity masses, averaged over each edge's carriers at 300 K", "program": "Our DFT code and BoltzTraP2 26.3.1", "known_error": "We have no test on the edges of a gap that may lie between d levels, whose masses depend strongly on the functional."}, "notes": ["A carrier's mass is the harmonic mean over directions.", "The distance to the next band is the least at one k-point, among the states within 0.1 eV of the edge.", "Real 4f levels, which are left out, can lie within the gap, and then take the place of a band edge.", "Coordinates of k are in the reciprocal axes of the conventional cell.", "The remaining notes are on the crystal's structure and ground state.", "Pr is calculated as trivalent, with its 4f electrons held in the core, so their moment and levels are left out. Its PAW file is pslibrary's, regenerated with an added f projector that was set by agreement with VASP.", "The ground state's values with spin–orbit coupling are our DFT code's without it, plus the changes that VASP finds in r²SCAN, since our DFT code can't add it with our PAW files that hold 4f electrons in the core."], "caution": "Some of these results are doubtful; see the notes after them.", "structure": {"cell": {"a": 9.177, "b": 4.334, "c": 12.517, "beta": 93.31}, "sites": [["Pr", "2e", 0.1012, 0.25, 0.3867], ["Pr", "2e", 0.1163, 0.25, 0.8343], ["Pr", "2e", 0.6913, 0.25, 0.3811], ["Os", "2e", 0.1066, 0.25, 0.6193], ["I", "2e", 0.1405, 0.25, 0.1161], ["I", "2e", 0.6023, 0.25, 0.6365], ["I", "2e", 0.6272, 0.25, 0.1211]], "relaxed_in": "r²SCAN+rVV10", "starting_structure": "a calculated one from the Materials Project"}, "values": {"electron_mass_mₑ": 1.2, "electron_masses_by_direction_mₑ": {"along b": 0.51, "at 2° from the normal to the bc plane": 2.1, "at 2° from c": 5.8}, "electron_density_of_states_mass_mₑ": 2.0, "effective_density_of_conduction_states_at_300_K_per_cm3": 6.9e+19, "conduction_bottom_at": "near k = (0.1, 0, 0.23)", "distance_to_the_next_conduction_band_eV": 0.06, "hole_mass_mₑ": 0.63, "hole_masses_by_direction_mₑ": {"along b": 0.28, "along c": 0.98, "normal to the bc plane": 5.0}, "hole_density_of_states_mass_mₑ": 2.3, "effective_density_of_valence_states_at_300_K_per_cm3": 8.8e+19, "valence_top_at": "near k = (0.5, 0.26, 0)", "distance_to_the_next_valence_band_eV": 0.0}, "ground_state": {"method": "r²SCAN+rVV10", "program": "our DFT code", "energy_above_hull_meV_per_atom": 0, "magnetic_order_without_4f_moments": "none"}, "notes_on_the_results": {"notes": ["The valence band comes within 0.02 eV of its top at a point near k = (0.01, 0.22, 0) too.", "The gap of these bands, 0.20 eV, is well under HSE06's with spin–orbit coupling, 0.40, but HSE06 can overstate the gaps of such compounds, so either may be the nearer.", "The remaining notes are on the crystal's structure and ground state.", "Learned potentials relaxed some other structures of this formula and put them higher, and DFT didn't calculate them, so one may still be lower.", "The ground state's band edges weren't searched for again with spin–orbit coupling, so its gap with that may be too wide.", "In r²SCAN+rVV10, a gap as narrow as this crystal's is often half the real one, or less."]}, "run_times": {"this_property": ["Our DFT code, r²SCAN+rVV10 single point with band energies, 6 runs (14 atoms, 48 k-points): from 16 s (bands at 39 k-points) to 46 s (bands at 320 k-points) on 16 vCPUs (AMD EPYC), summing to 3.9 min.", "Our DFT code, r²SCAN+rVV10 single point with band energies (14 atoms, 48 k-points, bands at 1 k-point): 24 s on 4 vCPUs (AMD EPYC).", "BoltzTraP2, band interpolation and Boltzmann transport (14 atoms, 5 bands, 798 irreducible k-points): 25 s on 4 vCPUs (AMD EPYC).", "Together these used 66 vCPU-minutes."]}}